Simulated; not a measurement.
{"formula": "Ba2Sc2Bi2S", "space_group": "I4/mmm", "property": "band gap", "method": {"name": "HSE06, without phonons or spin–orbit coupling", "program": "dft", "known_error": "In our tests HSE06 left no gap in two magnets that are measured to have one of about 1 eV or more."}, "notes": ["The calculation keeps the crystal's symmetry, so it could miss a gap that needs orbitals or charges to order, or atoms to pair."], "caution": "Some of these results are doubtful; see the notes after them.", "structure": {"cell": {"a": 4.948, "c": 17.868}, "sites": [["Ba", "4e", 0, 0, 0.1732], ["Sc", "4c", 0, 0.5, 0], ["Bi", "4e", 0, 0, 0.383], ["S", "2a", 0, 0, 0]], "relaxed_in": "r²SCAN+rVV10", "starting_structure": "a calculated one from the Alexandria database"}, "values": {"band_gap_eV": 0.0, "sizes_of_the_largest_moments_within_atomic_spheres_μB": {"Sc": 0.22}}, "ground_state": {"method": "r²SCAN+rVV10", "program": "dft", "energy_above_hull_meV_per_atom": 21, "band_gap_eV": 0.0, "band_gap_with_spin_orbit_eV": 0.0, "magnetic_order": "ferromagnetic", "kind_of_order_is_decided_in_this_method": false}, "notes_on_the_results": {"notes": ["Neither spin has a gap at the Fermi level in HSE06.", "HSE06's run for the gap ends with other moments than the ground state's: the net moment per formula unit goes from 1.25 to 1.66 μB.", "The remaining notes are on the crystal's structure and ground state.", "The magnetic order is undecided, since the lowest states are too close to rank with confidence. DFT often gives a metal weak moments that the real one lacks, so this one's may not be real."]}, "run_times": {"this_property": ["HSE06 single point with band energies (7 atoms, 64 k-points, bands at 7 k-points, spin-polarised): 39 s on 16 vCPUs (AMD EPYC)."]}}